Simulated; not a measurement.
{"formula": "KMn(SeO4)2", "space_group": "P-1", "property": "effective masses", "method": {"name": "r²SCAN without spin–orbit coupling or phonons, as the bare bands' conductivity masses, averaged over each edge's carriers at 300 K", "program": "The DFT code and BoltzTraP2 26.3.1", "known_error": "We have no test on magnets or on bands as narrow as its electrons' and holes', whose masses depend strongly on the functional, and whose real carriers often hop as small polarons."}, "notes": ["A carrier's mass is the harmonic mean over directions.", "The distance to the next band is the least at one k-point, among the states within 0.1 eV of the edge.", "The moments are held in their order, which a real crystal may have lost at 300 K. Another order, even of nearly the same energy, can halve or double a heavy mass.", "Values are capped at 50 mₑ. A heavier mass is only rough, and the interpolation's noise can make it far too light.", "The remaining notes are on the crystal's structure and ground state.", "r²SCAN can choose the wrong magnetic order, or give one to a crystal that really has none."], "caution": "Some of these results are doubtful; see the notes after them.", "structure": {"cell": {"a": 4.838, "b": 5.012, "c": 7.95, "alpha": 83.02, "beta": 85.35, "gamma": 68.09}, "sites": [["K", "1a", 0, 0, 0], ["Mn", "1b", 0, 0, 0.5], ["Se", "2i", 0.3846, 0.3709, 0.2958], ["O", "2i", 0.2372, 0.2331, 0.4646], ["O", "2i", 0.2435, 0.7758, 0.6859], ["O", "2i", 0.2788, 0.7183, 0.311], ["O", "2i", 0.3149, 0.3054, 0.1135]], "relaxed_in": "r²SCAN", "starting_structure": "a calculated one from the Materials Project"}, "values": {"electron_mass_mₑ": 25, "electron_masses_by_direction_mₑ": {"at 3° from [1−10]": 10, "at 9° from [110]": "over 50", "at 9° from the normal to the ab plane": "over 50"}, "electron_density_of_states_mass_mₑ": 16, "effective_density_of_conduction_states_at_300_K_per_cm3": 1.6e+21, "distance_to_the_next_conduction_band_of_its_spin_eV": 1.07, "hole_mass_mₑ": 5.5, "hole_masses_by_direction_mₑ": {"at 3° from [1−10]": 1.9, "at 7° from [110]": 42, "at 5° from the normal to the ab plane": "over 50"}, "hole_density_of_states_mass_mₑ": 7.5, "effective_density_of_valence_states_at_300_K_per_cm3": 5.2e+20, "distance_to_the_next_valence_band_of_its_spin_eV": 1.03}, "ground_state": {"method": "r²SCAN", "program": "dft", "energy_above_hull_meV_per_atom": 33, "magnetic_order": "antiferromagnetic"}, "notes_on_the_results": {"notes": ["Electrons: 10.4 mₑ at 3° from [1−10], 62 at 9° from [110] and 130 at 9° from the normal to the ab plane, with a harmonic mean of 25.1. Their density-of-states mass, with all bands and valleys, is 15.8 mₑ. At the edge's own wavevector, the next band of its spin lies 1.33 eV higher. Among the states within 0.1 eV of the edge, that vertical distance falls to about 1.07 eV.", "Holes: 1.93 mₑ at 3° from [1−10], 41.5 at 7° from [110] and 120 at 5° from the normal to the ab plane, with a harmonic mean of 5.45. Their density-of-states mass, with all bands and valleys, is 7.53 mₑ. At the edge's own wavevector, the next band of its spin lies 1.16 eV lower. Among the states within 0.1 eV of the edge, that vertical distance falls to about 1.03 eV.", "The gap of these bands, 1.24 eV, is well under HSE06's, 3.14, but HSE06 can overstate the gaps of such compounds, so either may be the nearer.", "The magnetic cell is twice as large as the crystal's primitive cell. That folds the bands, so the next band can be the same one, brought from another wavevector.", "The remaining notes are on the crystal's structure and ground state.", "Without a U, the gap in r²SCAN of a compound with moments on an open d shell can be several times too narrow."]}, "run_times": {"this_property": ["r²SCAN single point with band energies, 5 runs (24 atoms, 112 k-points, spin-polarised): from 21 s (bands at 1 k-point) to 65 s (bands at 320 k-points) on 16 vCPUs (AMD EPYC), summing to 4.1 min.", "BoltzTraP2, band interpolation and Boltzmann transport (24 atoms, 4 bands, 338 irreducible k-points): 3 s on 4 vCPUs (Intel Xeon).", "Together these used 66 vCPU-minutes."]}}